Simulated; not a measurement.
{"formula": "CoCN2", "space_group": "P6_3/mmc", "property": "dielectric response", "method": {"name": "r²SCAN finite displacements for the vibrations and the Born charges, by forces and Berry phases, and HSE06 perturbation theory for the electronic permittivity, at 0 K, in its magnetic order", "program": "dft", "known_error": "In our tests of this method on magnetic insulators in which HSE06 gave a value, most of them with a U, the electronic permittivity was typically 5% from the measured one (12 crystals, whose mean errors reached 10%), and the static one typically 7% (15, many measured at room temperature, whose mean errors reached 21%)."}, "notes": ["Perturbation theory here doesn't take r²SCAN with spin, so the electronic permittivity is HSE06's, on the same structure.", "The indices and the reflectance, at normal incidence, hold well below the gap and above the vibrations, and the polarisability is by Clausius and Mossotti's relation. A single permittivity is a mean over directions, and the single index and the reflectance follow from the mean electronic permittivity. The principal indices are listed lowest first, and the birefringence is their spread.", "Tensors have x along a and y in the plane of a and b, and a Born tensor is that of the atom at its site's listed position, with a row for each direction of the field.", "The listed frequencies are harmonic, at Γ and transverse, with each degenerate set given once. Stability away from Γ wasn't calculated.", "The remaining notes are on the crystal's structure and ground state.", "r²SCAN can choose the wrong magnetic order, or give one to a crystal that really has none.", "r²SCAN puts the magnetic metals Cr, Fe and Co too low in energy beside many of their compounds, so this crystal's energy above the hull may be too high."], "caution": "Some of these results are doubtful; see the notes after them.", "values": {"static_permittivity": 10.6, "electronic_permittivity": 5.03, "ionic_permittivity": 5.62, "refractive_index": 2.24, "principal_refractive_indices": [1.895, 1.895, 2.811], "birefringence": 0.916, "reflectance_below_the_gap": 0.147, "electronic_polarisability_Å3_per_formula_unit": 5.57, "static_permittivity_tensor": [[5.83, 0, 0], [0, 5.83, 0], [0, 0, 20.3]], "electronic_permittivity_tensor": [[3.59, 0, 0], [0, 3.59, 0], [0, 0, 7.9]], "born_charges_e": [{"site": "Co", "mean": 2.41, "tensor": [[1.92, 0, 0], [0, 1.92, 0], [0, 0, 3.4]]}, {"site": "C", "mean": 1.91, "tensor": [[-0.11, 0, 0], [0, -0.11, 0], [0, 0, 5.95]]}, {"site": "N", "mean": -2.16, "tensor": [[-0.9, 0, 0], [0, -0.9, 0], [0, 0, -4.67]]}], "infrared_active_frequencies_cm-1": [280, 282, 629, 2043], "permittivity_that_each_adds": [3.58, 1.41, 0.08, 0.54], "other_optical_frequencies_cm-1": [53, 227, 245, 248, 311, 377, 624, 1291, 1314, 2178], "highest_polar_longitudinal_frequency_cm-1": 2246}, "measured": ["Measured: highest zone-centre phonon 2090 cm⁻¹ (powder, infrared absorption in KBr)."], "structure": {"cell": {"a": 3.171, "c": 9.345}, "sites": [["Co", "2a", 0, 0, 0], ["C", "2c", "1/3", "2/3", 0.25], ["N", "4f", "1/3", "2/3", 0.1187]], "relaxed_in": "r²SCAN", "starting_structure": "a calculated one from the Materials Project"}, "ground_state": {"method": "r²SCAN", "program": "dft", "energy_above_hull_meV_per_atom": 109, "magnetic_order": "antiferromagnetic"}, "notes_on_the_results": {"notes": ["Of the 5.62 that the ions add to the mean permittivity, 3.58 comes from the vibration at 280 cm⁻¹ (kinetic energy 46% N, 40% Co and 14% C), 1.41 from that at 282 cm⁻¹ (40% Co, 34% N and 26% C) and 0.54 from that at 2043 cm⁻¹ (74% C and 26% N). The polar vibrations' mean frequency, weighted by what each adds and taken over inverse squares, is 296 cm⁻¹.", "The lowest optical vibration's kinetic energy is 68% Co and 32% N, and the highest one's 70% C and 30% N.", "Where the gap without exact exchange is narrow or closed, as it is here, HSE06's electronic permittivity can be far off.", "The structure's symmetry forbids piezoelectricity.", "For comparison, the crystal was relaxed again and calculated wholly in PBEsol, with a U of 3.32 eV on Co. Its volume there is 0.2% smaller, and its space group is C2/c. Its gap on the k-mesh is then 1.65 eV. That gives a mean electronic permittivity of 6.78 and a static one of 12.0, with the lowest vibration at 50 cm⁻¹. That relaxation, and any run in PBEsol with phonons or Berry phases, count in this record's times, but not in its values.", "The remaining notes are on the crystal's structure and ground state.", "Without a U, the gap in r²SCAN of a compound with moments on an open d shell can be several times too narrow."]}, "run_times": {"this_property": ["r²SCAN finite-difference Γ-point phonons with their ground state (8 atoms, 400 k-points, spin-polarised): 49 s on 16 vCPUs (AMD EPYC).", "r²SCAN single point with Berry-phase polarisation, 2 runs (8 atoms, 576 k-points, spin-polarised): 14 to 21 s each on 4 vCPUs (Intel Xeon).", "r²SCAN single point with Berry-phase polarisation, 4 runs (8 atoms, 576 k-points, spin-polarised): 14 to 46 s each on 16 vCPUs, summing to 90 s.", "HSE06 single point (8 atoms, 147 k-points, spin-polarised): 15 s on 16 vCPUs (AMD EPYC).", "HSE06 DFPT permittivity and Born charges with their ground state (8 atoms, 147 k-points, further k-points of its own for the field's response, spin-polarised): 2.5 min on 16 vCPUs (Intel Xeon).", "PBEsol+U single point, 6 runs (8 atoms, spin-polarised): from 7 s (60 k-points, light settings) to 14 s (128 k-points) on 4 vCPUs (AMD EPYC), summing to 59 s.", "PBEsol+U search for the lowest filling of the orbitals, 3 runs (8 atoms, spin-polarised, light settings): from 6 s (30 k-points) to 32 s (50 k-points) on 4 vCPUs (AMD EPYC), summing to 46 s.", "PBEsol+U relaxation (8 atoms, 147 k-points, spin-polarised, 7 steps): 30 s on 4 vCPUs (AMD EPYC).", "PBEsol+U relaxation, 3 runs (8 atoms, spin-polarised): from 11 s (128 k-points, 6 steps) to 14 s (480 k-points, 2 steps) on 16 vCPUs (AMD EPYC), summing to 39 s.", "PBEsol+U single point with band energies, 2 runs (8 atoms, 480 k-points, spin-polarised): 10 s (bands at 52 k-points) and 16 s (bands at 394 k-points) on 16 vCPUs (AMD EPYC).", "PBEsol+U DFPT Γ-point phonons, permittivity and Born charges with their ground state (8 atoms, 192 k-points, 768-point k-mesh for the field's response in a reduced basis, 1,152-point k-mesh for the sum of the electric susceptibility, spin-polarised): 3.5 min on 16 vCPUs (AMD EPYC).", "Together these used 2.8 vCPU-hours."]}}